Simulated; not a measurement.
{"material": "amorphous SiO₂/largely crystalline HfO₂ with an oxide layer of 75% Ac and 25% Ce", "family": "dipole layers between amorphous silica and largely crystalline hafnia", "design": {"dopant": "Ac", "codopant": "Ce", "share": 25}, "added_cations_1e14_per_cm2": {"Ac": 5.44, "Ce": 1.81}, "method": "Learned potentials made this structure. NEP89 quenched the two films, and PET-MAD relaxed them, and then, with every mass set to 25 u, melted the middle of the stack at 5000 K, held it at 3200 K for 4.5 ps, cooled it to 1400 K in 9 ps and then to 100 K, and relaxed it. r²SCAN at 500 eV (PAW, Γ point, dipole correction) then relaxed it for up to 12 steps, towards 0.12 eV/Å. Atoms tagged 0 stayed where the potentials put them, and those tagged 2 moved as one body. The undoped stacks' and crystalline oxides' values were calculated beforehand in the DFT code, with the same PAW files. A threshold shift is the vacuum step of a blank, which is the same stack with a layer of HfO₂, less this stack's.", "check_against_measurements": "This method missed its check: for six elements, differences between mean shifts were 0.32 V off, where 0.25 was allowed and predicting no change gives 0.44. That supports a large change's direction, and not its size. The other quantities are unchecked. No measured shift was compared for Ac. No measured shift was compared for Ce.", "limits": "There is no silicon channel, gate metal or fixed charge, and the layer was put at the interface by hand. The potentials have no explicit long-range electrostatics. PET-MAD's energies favour large dipoles more than r²SCAN's do, so it probably exaggerates differences between layers. The slab's free faces can set its gap. The melt's height is fixed by an assumed volume for each oxide, which the added thickness mostly repeats.", "note": "This is one small glass. Its step scatters from glass to glass by 0.6 to 1.2 V, depending on the layer, so only the mean of many is a prediction. A state's shares are as the DFT code divides it among the atoms, and another division would give other shares.", "zero_of_the_shifts": "The blank only adds HfO₂ to HfO₂, which should shift nothing, yet its vacuum step lies 0.26 ± 0.05 V from that of the stack with no layer, for an unknown cause. So the zero of these shifts is unsure by about that much, and those from the blank were mostly more negative than the measured ones.", "threshold_shift_of_all_cells_V": {"mean": -0.518, "standard_error": 0.067, "cells": 126, "mean_from_the_stack_with_no_layer": -0.249}, "r2SCAN": {"vacuum_step_hafnia_less_silica_eV": -0.697, "slab_gap_eV": 1.578, "highest_filled_state_shares": {"O": 0.95, "Si": 0.0, "Hf": 0.05, "Ac": 0.0, "Ce": 0.0}, "lowest_empty_state_shares": {"O": 0.03, "Si": 0.0, "Hf": 0.0, "Ac": 0.0, "Ce": 0.96}, "threshold_shift_V": -1.302, "largest_force_left_eV_per_angstrom": 0.183, "dopants": {"Ac": {"effective_coordination_number": 5.66, "oxygen_bond_angstrom": 2.552, "share_of_its_oxygens_on_Si": 0.32, "share_of_its_oxygens_on_Hf": 0.64}, "Ce": {"effective_coordination_number": 3.76, "oxygen_bond_angstrom": 2.148, "share_of_its_oxygens_on_Si": 0.11, "share_of_its_oxygens_on_Hf": 0.78}}, "Si_O_Si_bridges": 43, "oxygens_on_one_Si": 10, "O_O_bonds": 0}, "HSE06_on_that_structure": {"vacuum_step_hafnia_less_silica_eV": -0.781, "slab_gap_eV": 3.131}, "structure_from_the_learned_potentials": {"cell_angstrom": [10.5, 10.5, 30.0], "elements": "O O O O Si O O Si O O O Si O O Si O O Si O O O O O O O O O O Si O Si O Si O O Si O Si O O O O Si O Si O O Si O O Si Si Si O O Si O O O O O Si Si O Si Si O Si Si Si O O O O O O O O O O O Hf Hf O Hf Hf O O O O O O O O O O O O O Hf O Hf O Hf O O O Hf O O O O Hf O O O O O Hf O Hf O Hf Hf Hf Hf Hf Hf Hf Hf O O O Hf Hf O O Hf O O O Hf O Hf O Ac Ac O O Ce O O Ac O O Ac O O O O O Ac Ac O Ce", "tags": "101111010100111100110011010010011000100010010101010101110000000101001001112111112221212111222121222222121211122211112212112111112122122222221112111111111111111111111", "positions_angstrom": [[1.89, 5.066, 11.716], [8.316, 8.392, 5.541], [4.336, 5.694, 12.4], [0.999, 4.554, 14.195], [1.499, 3.899, 12.799], [9.34, 5.593, 13.227], [6.318, 6.711, 5.363], [3.172, 5.984, 11.327], [1.421, 1.264, 5.617], [3.179, 7.625, 8.585], [6.534, 1.057, 6.042], [5.37, 5.598, 6.054], [3.417, 9.802, 13.841], [3.923, 5.471, 9.959], [9.185, 9.282, 11.49], [7.326, 2.96, 20.117], [9.181, 1.003, 5.683], [1.27, 0.757, 8.914], [7.89, 10.002, 12.283], [8.601, 1.731, 11.228], [0.269, 9.429, 5.818], [5.67, 9.144, 5.85], [9.318, 7.809, 12.154], [2.633, 7.524, 11.077], [2.613, 5.385, 7.658], [6.966, 6.521, 12.311], [7.86, 4.992, 8.219], [8.038, 2.604, 7.4], [5.62, 6.282, 13.263], [3.978, 0.631, 5.818], [2.709, 4.539, 6.274], [8.918, 5.885, 10.439], [3.485, 8.277, 14.35], [3.137, 3.019, 6.571], [5.168, 0.045, 8.115], [8.206, 8.943, 8.442], [1.737, 9.755, 9.654], [0.126, 0.5, 6.2], [1.202, 4.577, 5.681], [2.591, 0.856, 7.987], [4.291, 9.332, 10.266], [9.595, 8.329, 7.863], [6.825, 8.054, 6.124], [4.979, 7.716, 13.759], [2.78, 1.459, 6.486], [3.815, 1.29, 10.414], [8.992, 4.563, 5.879], [8.585, 6.347, 12.006], [10.44, 6.802, 5.889], [6.345, 0.595, 10.413], [10.389, 5.257, 6.362], [2.918, 8.581, 9.831], [3.793, 6.082, 8.498], [2.666, 2.803, 12.98], [9.611, 3.558, 9.77], [7.244, 0.939, 11.713], [3.939, 5.173, 5.386], [8.042, 10.459, 7.876], [7.034, 8.044, 7.753], [0.086, 0.824, 7.813], [4.993, 6.322, 7.455], [9.786, 8.22, 6.248], [7.77, 4.099, 6.869], [8.484, 9.037, 10.022], [9.235, 4.966, 9.088], [4.88, 0.301, 9.741], [6.305, 4.276, 6.211], [5.329, 0.082, 6.492], [9.982, 2.465, 10.855], [7.97, 1.132, 6.764], [10.423, 5.112, 7.996], [10.5, 10.102, 11.8], [3.003, 4.951, 17.898], [9.717, 3.598, 20.996], [5.767, 7.038, 24.583], [9.128, 8.72, 18.934], [0.668, 6.462, 16.275], [0.457, 1.628, 19.516], [0.64, 2.62, 16.718], [6.496, 1.552, 12.984], [8.53, 1.787, 22.821], [1.81, 8.784, 24.209], [4.396, 0.035, 23.11], [4.384, 9.95, 18.468], [9.644, 3.537, 23.11], [5.163, 8.469, 17.205], [5.808, 5.282, 22.627], [3.595, 8.029, 15.966], [6.214, 2.37, 16.267], [9.609, 10.329, 20.998], [8.209, 7.033, 24.635], [2.957, 0.035, 24.634], [3.281, 5.285, 22.822], [6.842, 5.06, 18.262], [0.516, 7.037, 24.581], [4.413, 3.298, 21.016], [5.767, 3.534, 24.585], [0.559, 8.783, 22.624], [2.958, 3.534, 24.637], [1.809, 5.284, 24.209], [8.208, 0.034, 24.633], [7.062, 8.784, 24.211], [1.635, 6.952, 20.077], [1.81, 1.783, 24.209], [1.833, 3.705, 20.288], [0.558, 5.285, 22.623], [1.879, 9.991, 20.49], [3.564, 8.893, 20.027], [6.395, 7.883, 18.937], [3.28, 1.786, 22.821], [8.532, 8.784, 22.82], [8.529, 5.286, 22.819], [4.605, 1.222, 17.211], [9.653, 7.0, 20.949], [0.771, 1.657, 10.158], [0.403, 5.152, 18.528], [8.208, 3.536, 24.637], [5.808, 1.777, 22.627], [0.29, 6.756, 14.364], [0.557, 1.776, 22.625], [7.255, 3.149, 17.818], [4.264, 0.254, 20.959], [7.06, 1.783, 24.211], [0.283, 8.634, 20.217], [8.992, 1.756, 20.284], [0.434, 5.194, 20.545], [5.706, 1.815, 20.508], [1.866, 6.764, 17.895], [4.395, 3.536, 23.113], [2.213, 1.579, 20.598], [2.958, 7.034, 24.635], [5.808, 8.783, 22.627], [5.597, 10.218, 16.229], [9.646, 0.036, 23.108], [7.06, 5.285, 24.211], [3.28, 8.785, 22.82], [0.517, 3.537, 24.579], [4.396, 7.037, 23.11], [5.768, 0.036, 24.583], [0.516, 0.035, 24.581], [1.128, 8.664, 18.27], [1.76, 3.453, 18.173], [7.166, 0.36, 20.387], [9.646, 7.036, 23.108], [0.172, 3.008, 12.245], [4.921, 2.992, 14.261], [0.011, 0.332, 17.392], [3.467, 2.087, 15.949], [2.896, 1.802, 18.729], [9.745, 3.092, 15.084], [8.657, 1.673, 18.286], [9.419, 8.055, 15.078], [4.896, 5.379, 19.677], [5.424, 2.431, 18.602], [4.433, 7.356, 21.003], [2.307, 0.471, 12.16], [3.749, 7.451, 18.477], [9.233, 0.995, 15.385], [2.089, 7.51, 13.885], [8.58, 4.115, 16.42], [5.896, 5.161, 14.358], [7.55, 9.704, 14.781], [8.488, 6.636, 17.268], [6.821, 7.862, 16.229], [7.489, 8.786, 20.478]]}, "structure_after_r2SCAN": {"cell_angstrom": [10.5, 10.5, 30.0], "elements": "O O O O Si O O Si O O O Si O O Si O O Si O O O O O O O O O O Si O Si O Si O O Si O Si O O O O Si O Si O O Si O O Si Si Si O O Si O O O O O Si Si O Si Si O Si Si Si O O O O O O O O O O O Hf Hf O Hf Hf O O O O O O O O O O O O O Hf O Hf O Hf O O O Hf O O O O Hf O O O O O Hf O Hf O Hf Hf Hf Hf Hf Hf Hf Hf O O O Hf Hf O O Hf O O O Hf O Hf O Ac Ac O O Ce O O Ac O O Ac O O O O O Ac Ac O Ce", "tags": "101111010100111100110011010010011000100010010101010101110000000101001001112111112221212111222121222222121211122211112212112111112122122222221112111111111111111111111", "positions_angstrom": [[1.911, 5.0, 11.537], [8.316, 8.392, 5.541], [4.314, 5.633, 12.4], [1.061, 4.558, 14.043], [1.58, 3.889, 12.684], [9.226, 5.627, 13.216], [6.318, 6.711, 5.363], [3.186, 5.969, 11.288], [1.421, 1.264, 5.617], [3.19, 7.63, 8.556], [6.534, 1.057, 6.042], [5.37, 5.598, 6.054], [2.981, 9.734, 14.014], [3.993, 5.478, 9.944], [9.139, 9.287, 11.464], [7.584, 2.521, 19.617], [9.181, 1.003, 5.683], [1.27, 0.757, 8.914], [7.843, 10.026, 12.21], [8.603, 1.742, 11.168], [0.269, 9.429, 5.818], [5.67, 9.144, 5.85], [9.279, 7.82, 12.158], [2.663, 7.506, 11.028], [2.613, 5.385, 7.658], [6.887, 6.574, 12.19], [7.86, 4.992, 8.219], [8.038, 2.604, 7.4], [5.567, 6.396, 13.191], [3.978, 0.631, 5.818], [2.709, 4.539, 6.274], [8.909, 5.902, 10.421], [3.309, 8.173, 14.219], [3.137, 3.019, 6.571], [5.168, 0.045, 8.115], [8.206, 8.943, 8.442], [1.732, 9.746, 9.628], [0.126, 0.5, 6.2], [1.202, 4.577, 5.681], [2.591, 0.856, 7.987], [4.275, 9.356, 10.271], [9.595, 8.329, 7.863], [6.825, 8.054, 6.124], [4.821, 7.823, 13.538], [2.78, 1.459, 6.486], [3.782, 1.321, 10.339], [8.992, 4.563, 5.879], [8.51, 6.372, 11.965], [10.44, 6.802, 5.889], [6.338, 0.625, 10.343], [10.389, 5.257, 6.362], [2.924, 8.584, 9.803], [3.793, 6.082, 8.498], [2.746, 2.806, 12.916], [9.626, 3.57, 9.766], [7.234, 0.969, 11.634], [3.939, 5.173, 5.386], [8.042, 10.459, 7.876], [7.034, 8.044, 7.753], [0.086, 0.824, 7.813], [4.993, 6.322, 7.455], [9.786, 8.22, 6.248], [7.77, 4.099, 6.869], [8.439, 8.99, 10.015], [9.235, 4.966, 9.088], [4.855, 0.324, 9.72], [6.305, 4.276, 6.211], [5.329, 0.082, 6.492], [9.993, 2.455, 10.821], [7.97, 1.132, 6.764], [10.423, 5.112, 7.996], [10.459, 10.107, 11.687], [3.258, 4.716, 17.33], [10.0, 3.134, 20.512], [6.046, 6.594, 24.123], [9.402, 8.326, 18.488], [0.571, 6.409, 16.023], [0.651, 1.1, 19.071], [0.845, 2.244, 16.28], [6.487, 1.617, 12.88], [8.809, 1.342, 22.361], [2.089, 8.339, 23.749], [4.675, -0.41, 22.65], [4.707, 9.581, 18.129], [9.923, 3.092, 22.65], [5.222, 8.139, 16.797], [6.087, 4.837, 22.167], [3.454, 7.615, 15.76], [6.376, 1.821, 15.866], [9.84, 9.871, 20.56], [8.488, 6.588, 24.175], [3.236, -0.41, 24.174], [3.56, 4.84, 22.362], [6.891, 4.614, 17.854], [0.796, 6.592, 24.121], [4.684, 2.841, 20.586], [6.046, 3.09, 24.125], [0.838, 8.338, 22.164], [3.237, 3.09, 24.177], [2.088, 4.84, 23.749], [8.488, -0.411, 24.173], [7.341, 8.339, 23.75], [1.855, 6.522, 19.599], [2.089, 1.338, 23.749], [2.152, 3.297, 19.715], [0.837, 4.84, 22.163], [2.149, 9.6, 20.208], [3.798, 8.498, 19.658], [6.679, 7.495, 18.508], [3.56, 1.341, 22.361], [8.811, 8.339, 22.36], [8.808, 4.841, 22.359], [4.638, 0.885, 16.871], [9.89, 6.602, 20.498], [0.782, 1.672, 10.131], [0.719, 4.704, 18.003], [8.487, 3.091, 24.177], [6.087, 1.332, 22.167], [0.186, 6.91, 14.181], [0.836, 1.331, 22.165], [7.424, 2.717, 17.451], [4.621, -0.234, 20.543], [7.339, 1.338, 23.751], [0.558, 8.245, 19.797], [9.235, 1.283, 19.766], [0.705, 4.719, 20.003], [5.954, 1.357, 20.092], [2.088, 6.448, 17.431], [4.674, 3.091, 22.653], [2.323, 1.17, 20.141], [3.237, 6.589, 24.175], [6.088, 8.338, 22.167], [5.232, 9.865, 15.68], [9.925, -0.409, 22.648], [7.34, 4.84, 23.751], [3.56, 8.34, 22.36], [0.796, 3.092, 24.119], [4.675, 6.592, 22.65], [6.047, -0.409, 24.123], [0.796, -0.41, 24.121], [1.524, 8.418, 17.961], [2.183, 3.053, 17.533], [7.454, -0.06, 19.932], [9.925, 6.59, 22.648], [0.229, 2.969, 12.196], [5.004, 3.179, 14.183], [0.232, -0.213, 16.754], [3.569, 2.293, 15.973], [3.064, 1.265, 18.276], [9.969, 2.986, 14.816], [8.843, 1.185, 17.759], [9.734, 8.45, 14.971], [4.993, 4.96, 19.286], [5.615, 1.979, 18.21], [4.69, 6.951, 20.586], [2.263, 0.46, 12.125], [4.001, 7.087, 18.122], [9.474, 0.986, 14.811], [2.027, 7.356, 13.603], [8.634, 3.812, 16.118], [5.897, 5.392, 14.382], [7.467, 9.995, 14.701], [8.445, 6.347, 16.941], [6.965, 7.844, 15.852], [7.772, 8.375, 20.041]]}, "run_times": ["melt and quench of 2 cells with the learned potential PET-MAD, 64 runs (165 atoms): 2,107 to 7,137 s each on 4 vCPUs (AMD EPYC, Intel Xeon).", "r²SCAN relaxation, 128 runs (165 atoms): 450 to 18,720 s each on 16 vCPUs (AMD EPYC, Intel Xeon).", "HSE06 single point, 4 runs (165 atoms): 809 to 3,202 s each on 16 vCPUs (AMD EPYC, Intel Xeon)."]}